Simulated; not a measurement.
{"formula": "MgScO(BO3)", "space_group": "Pnma", "property": "relaxed structure and formation energy", "method": {"name": "r²SCAN", "program": "dft", "known_error": "On oxides and halides in our tests, it missed measured formation enthalpies by 0.07 eV per atom and volumes by 1% on average. Its competing phases and elements may have used any of our builds. Put on one zero, their energies agreed within 0.13 meV per atom in nine of ten, but about one magnetic run in fifty ended in another state."}, "notes": ["A learned potential took the relaxation's first steps, and DFT finished it. No distortion of lower symmetry was looked for, except any that an order of spins or orbitals brings, so the crystal may be unstable against one.", "The hull is built from a list of measured and predicted phases of these elements, in the same method. Most of those were relaxed by a learned potential and then loosely by DFT, which in a few left the potential's cell as it was.", "In our tests the cohesive energies of 22 transition metals missed by 0.4 eV per atom on average, and a compound carries its elements' errors in proportion.", "A label such as O1 counts that element's sites, in the structure's order.", "The gap in r²SCAN is typically 20 to 30% too narrow, by our tests."], "values": {"formation_energy_eV_per_atom": -3.221, "energy_above_hull_meV_per_atom": 0, "cohesive_energy_eV_per_atom": 6.55, "band_gap_eV": 5.1, "gap_is_direct": true, "least_direct_gap_eV": 5.1, "density_g_per_cm3": 3.35, "volume_Å3_per_atom": 10.21, "magnetic_order": "none", "dimensions_of_bonding": 3, "is_polar": false, "nearest_neighbours_Å": {"B–O": 1.37, "Mg–O": 2.01, "Sc–O": 2.02}, "neighbours": {"Mg": "6 O at 2.01 to 2.17 Å [MgO₆ octahedron, angles 81 to 104°]", "Sc": "7 O at 2.02 to 2.54 Å", "B": "3 O (1 at 1.37, 1 at 1.38 and 1 at 1.39 Å)", "O1": "1 Mg at 2.01 Å and 3 Sc (2 at 2.02 and 1 at 2.09 Å)", "O2": "1 B at 1.37 Å, 2 Mg at 2.08 Å and 1 Sc at 2.54 Å", "O3": "1 B at 1.38 Å, 1 Mg at 2.10 Å and 2 Sc at 2.29 Å", "O4": "1 B at 1.39 Å, 1 Sc at 2.13 Å and 2 Mg at 2.17 Å"}, "shortest_distances_of_other_pairs_Å": {"Sc–B": 2.75, "Sc–Sc": 3.14, "Mg–Mg": 3.23, "Mg–Sc": 3.29}, "lowest_mixture_of_other_formulas": [{"formula": "Mg2B2O5", "space_group": "P2_1/c", "share_of_atoms": 0.643, "formation_energy_eV_per_atom": -2.85, "structure_is_from": "the Materials Project"}, {"formula": "Sc2O3", "space_group": "Ia-3", "share_of_atoms": 0.357, "formation_energy_eV_per_atom": -3.857, "structure_is_from": "the Materials Project"}], "energy_above_that_mixture_meV_per_atom": -11}, "measured": ["Measured: density 3.325 g/cm³ (warwickite, X-ray diffraction)."], "structure": {"cell": {"a": 9.483, "b": 3.23, "c": 9.336}, "sites": [["Mg", "4c", 0.0961, 0.25, 0.1889], ["Sc", "4c", 0.112, 0.25, 0.5887], ["B", "4c", 0.1785, 0.25, 0.8759], ["O", "4c", 0.0139, 0.25, 0.3878], ["O", "4c", 0.0367, 0.25, 0.8502], ["O", "4c", 0.234, 0.25, 0.0129], ["O", "4c", 0.2655, 0.25, 0.756]], "relaxed_in": "r²SCAN", "before_relaxation": {"source": "a calculated one from the Open Quantum Materials Database", "space_group": "Pnma", "cell": {"a": 9.462, "b": 3.208, "c": 9.347}, "sites": [["Mg", "4c", 0.0974, 0.25, 0.189], ["Sc", "4c", 0.1121, 0.25, 0.5892], ["B", "4c", 0.1775, 0.25, 0.8772], ["O", "4c", 0.0155, 0.25, 0.3872], ["O", "4c", 0.0347, 0.25, 0.8519], ["O", "4c", 0.2334, 0.25, 0.0145], ["O", "4c", 0.265, 0.25, 0.7573]]}}, "notes_on_the_results": {"notes": ["Through its 6 O, Mg shares edges with 2 Mg and 4 Sc, and corners with 1 Sc and 5 B. Through its 7 O, Sc shares edges with 4 Mg, 4 Sc and 1 B, and corners with 1 Mg and 2 B. Through its 3 O, B shares an edge with 1 Sc, and corners with 5 Mg and 2 Sc.", "The formation energy is relative to hcp Mg, hcp Sc (ferromagnetic in r²SCAN, unlike the real metal; the moments lower that metal by about 40 meV per Sc atom), α-rhombohedral B and O₂ molecules.", "Learned potentials relaxed some other structures of this formula and put them higher, and DFT didn't calculate them, so one may still be lower. The nearest is in space group Pmc2_1, and is estimated to lie about 20 meV per atom higher.", "The relaxed crystal is itself among the listed phases, one from OQMD.", "No moments survive from a start with parallel spins.", "The band gap is direct, at a point near k = (0.33, 0, 0). The valence bands are as high at the zone-boundary point k = (0.5, 0, 0), to within 0.01 eV. Here k is in the reciprocal axes of the conventional cell."]}, "run_times": {"relaxation_and_ground_state": ["The learned potential PET-MAD, first guess at the structure, which DFT may not use (28 atoms): 24 s on 4 vCPUs (AMD EPYC).", "r²SCAN single point (28 atoms, 32 k-points, spin-polarised): 29 s on 4 vCPUs (AMD EPYC).", "r²SCAN single point (28 atoms, 144 k-points): 12 s on 16 vCPUs (AMD EPYC).", "r²SCAN relaxation (28 atoms, 32 k-points, 5 steps): 7 s on 16 vCPUs (AMD EPYC).", "r²SCAN single point with band energies (28 atoms, 32 k-points, bands at 78 k-points): 12 s on 16 vCPUs (AMD EPYC).", "r²SCAN single point with band energies (28 atoms, 32 k-points, bands at 13 k-points): 18 s on 4 vCPUs (AMD EPYC).", "Together these used 13 vCPU-minutes."]}}